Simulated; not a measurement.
{"step": "AlBrI2* → AlBrI* + I*", "face": "Al₃Ta(110)", "about": "Part of a network of reactions for the thermal atomic layer deposition of Al3Ta on itself. The slab was cut from the crystal at rev-vdW-DF2's lattice (a = 3.846, c = 8.550 Å), and is 8.1 Å thick, with its lowest 57% of atoms held and Al outermost. In rev-vdW-DF2 it had the lowest surface energy of 23 endings of 9 low-index faces that aren't polar, each in its smallest cell, at chemical potentials midway between those of the film's equilibria with its two neighbouring solids. In rev-vdW-DF2's tests of this slab with Cl, CO and an adatom, a finer k-mesh than the energies' moved an energy of adsorption by up to 0.01 eV (0.7%), a wider cell (where the site was the same) by 0.01 eV (0.6%), and more held layers by 0.04 eV (2.3%), where the percentages are of those energies' mean size.", "method": "Plane-wave PAW DFT in our DFT code. rev-vdW-DF2 made the structures and vibrations, from starts that learned potentials proposed, and r²SCAN+rVV10, optB88-vdW and RPBE are single points on those structures. optB88-vdW is close kin to rev-vdW-DF2, so their agreement shows little, and RPBE has no dispersion, so it binds large fragments too weakly. A star marks what is adsorbed. Each fragment is alone in its cell on a clean face, where a film that grows is crowded and rough. Energies are electronic, with no zero-point energy unless they say so. The slab is Al66Ta18, with its lowest 48 atoms held, in a cell of 1.40 nm² by 25 Å, with a dipole correction. Its k-mesh is 2×2 shifted for structures and 3×3 for energies, which are extrapolated from a Gaussian smearing of 0.2 eV. Each energy had a search for lower electronic states. rev-vdW-DF2's also tested for a magnet, and the other methods have spin only where it found one. Wavenumbers are with the slab held still, so by the reduced mass the stretch of a bond to one of its atoms is too low, by up to about half where that atom is much the lighter. Reactants and products are each at their lowest found, and apart, from runs that aren't among those timed here. Free molecules and solids were relaxed in rev-vdW-DF2 too, in cells and meshes of their own, and each method has one cutoff for them and the slab. Atoms count as bonded within 1.22 times the sum of their covalent radii plus 0.1 Å, and hollows of different stacking aren't told apart.", "search": "The learned potential PET-MAD began 18 scans and 40 guesses with the bonds half made, and refined the lowest, which it also tried at 24 other places. Another learned potential climbed from 32 copies of the lowest tops. DFT tried 3 of the lowest paths, and a lower one may exist. Moves between sites and conformers are taken to be faster than the step. One calculator jumped between all these structures, which is the likely cause of any warning on its trajectory's energy.", "known_errors": ["Against 15 barriers of small molecules on Ru, Rh, Ir and NiAl, derived from measurements (three are those of functionals that match molecular beams, one of them RPBE), the mean absolute error was 0.41 eV (46% of the mean size) in rev-vdW-DF2, 0.50 (55%) in r²SCAN+rVV10, 0.35 (39%) in optB88-vdW and 0.16 (18%) in RPBE. On average rev-vdW-DF2 put the 7 from the gas 0.56 eV (77%) too low, the 5 splittings on the surface 0.29 eV (31%) too low and the 3 recombinations 0.28 eV (22%) too high. In rev-vdW-DF2, 29 differences between them of over 0.2 eV (0.87 on average) were 58% off, and 86% had the right sign. So rev-vdW-DF2 missed our pass mark (0.2 eV and 25%, with differences under 50% off and 85% right in sign). RPBE met it. Trends between faces are barely tested. No measured case had a halogen, a precursor or a large ligand, or was on Mo or a silicide.", "In all 26 whole reactions that were checked against tabulated enthalpies (of metal halides, carbonyls and RuO₄), all four methods put the way from the gaseous precursor to the film too far uphill, by a mean 1.6 to 1.9 eV a molecule (47% to 57% of the mean size). Their spread doesn't show this error, and how it's shared among the steps is unknown.", "A random 162 steps were searched again on PET-MAD alone, about three times as hard and from another seed. In rev-vdW-DF2 its top was over 0.1 eV lower (about 14% of a typical barrier) in 24, and that much higher in 11. Only 10 of the lower ones were converged saddles that lead to the products, and those were at most 0.5 eV lower.", "As a test of the program alone, VASP made r²SCAN+rVV10 single points on the same structures for 1099 steps of smaller fragments without spin. Its barriers differed from our DFT code's by a mean 0.004 eV (0.6% of their mean size), and by at most 0.03."], "outcome": "The top is a saddle that was converged on DFT's forces, with a negative curvature along its mode. DFT relaxations from its two sides gave the structures before and after it. Those could stop at 0.05 eV/Å, so either may be a shelf and no true minimum.", "top_above_the_reactants_eV": {"rev-vdW-DF2": 0.35, "r²SCAN+rVV10": 0.39, "optB88-vdW": 0.31, "RPBE": 0.27, "range": "0.12 eV, 36% of their mean size (0.08 eV without RPBE)"}, "top_above_the_free_molecule_eV": {"rev-vdW-DF2": -2.25, "r²SCAN+rVV10": -2.31, "optB88-vdW": -2.24, "RPBE": -1.3, "range": "1.01 eV, 50% of their mean size (0.07 eV without RPBE)", "signs": "agree"}, "reaction_energy_eV": {"rev-vdW-DF2": 0.29, "r²SCAN+rVV10": 0.32, "optB88-vdW": 0.27, "RPBE": 0.16, "range": "0.16 eV, 62% of their mean size (0.05 eV without RPBE)", "signs": "agree"}, "rates": {"about": "By transition-state theory, at kT/h over the highest in free energy of the top and the two sides, with no tunnelling, diffusion or count of equivalent paths. Where two fragments meet, a constant is per site, and is to be multiplied by both coverages. The adsorbate's atoms vibrate harmonically on a rigid slab, with imaginary modes and those under 50 cm⁻¹ raised to that, which understates the entropy of what is loosely bound.", "°C": [200, 300, 400], "forward": {"rev-vdW-DF2_zero_point_change_to_the_top_eV": 0.0, "rev-vdW-DF2_prefactor_over_the_top_at_300_°C_per_s": "2.4e+12", "log10_rate_constant_per_s": {"rev-vdW-DF2": [8.7, 9.3, 9.8], "r²SCAN+rVV10": [8.3, 9.0, 9.5], "optB88-vdW": [9.1, 9.7, 10.1], "RPBE": [9.6, 10.1, 10.4], "range": [1.3, 1.1, 0.9], "range_without_RPBE": [0.8, 0.7, 0.6]}}, "backward": {"rev-vdW-DF2_zero_point_change_to_the_top_eV": 0.0, "rev-vdW-DF2_prefactor_over_the_top_at_300_°C_per_s": "1.1e+12", "log10_rate_constant_per_s": {"rev-vdW-DF2": [11.3, 11.5, 11.5], "r²SCAN+rVV10": [11.3, 11.4, 11.5], "optB88-vdW": [11.6, 11.7, 11.8], "RPBE": [10.9, 11.1, 11.2], "range": [0.7, 0.6, 0.6], "range_without_RPBE": [0.3, 0.3, 0.3]}}, "from_the_gas": {"about": "Of an ideal gas that is trapped at every collision, and then either leaves or takes this step, on 15 sites a nm².", "collisions_per_site_and_s_at_10_Pa": [4300.0, 3900.0, 3600.0], "log10_chance_per_collision": {"rev-vdW-DF2": [0.0, 0.0, 0.0], "r²SCAN+rVV10": [0.0, 0.0, 0.0], "optB88-vdW": [0.0, 0.0, 0.0], "RPBE": [0.0, 0.0, 0.0], "range": [0.0, 0.0, 0.0], "range_without_RPBE": [0.0, 0.0, 0.0]}}}, "in_rev-vdW-DF2": {"apart": {"AlBrI2*": "Al to 4 Al and 1 Ta; Br to 1 Al; I to 1 Al (×2)", "AlBrI*": "Al to 4 Al and 1 Ta; Br to 1 Al; I to 1 Al", "I*": "I to 2 Al"}, "along_the_path": {"before": {"eV_against_the_top_on_the_structures_mesh": -0.3, "parting_Al1–I4_Å": 2.75, "bonded": "Al to 4 Al and 1 Ta; Br to 1 Al; I to 1 Al (×2)"}, "top": {"eV_against_the_top_on_the_structures_mesh": 0.0, "parting_Al1–I4_Å": 4.72, "bonded": "Al to 4 Al and 1 Ta; Br to 1 Al; I to 1 Al (×2)"}, "after": {"eV_against_the_top_on_the_structures_mesh": -0.14, "parting_Al1–I4_Å": 6.02, "bonded": "Al to 4 Al and 1 Ta; Br to 1 Al; I to 1 Al; I to 2 Al"}}, "at_the_top": {"bonds_to_the_slab_Å": {"Al1–Ta(s)": [2.61], "Al1–Al(s)": [2.91, 2.94, 2.96, 2.98], "Br2–Al(s)": [2.75], "I3–Al(s)": [2.99], "I4–Al(s)": [2.61]}, "own_bonds_Å": {"Al1–Br2": 2.4, "Al1–I3": 2.6}, "bader_charge_e": -1.1, "bader_charges_e": {"Al1": 1.09, "Br2": -0.79, "I3": -0.69, "I4": -0.71}, "work_function_eV": {"clean": 4.01, "with_it": 4.53}, "d_band_centre_of_the_bonded_atoms_when_clean_eV": 0.47, "largest_move_of_a_slab_atom_Å": 0.19, "wavenumbers_cm-1": "18i 20 26 35 38 72 81 117 120 129 325 351", "structure_Å": "Al1 0.00 0.00 1.38; Br2 1.21 1.57 2.73; I3 -1.33 -1.58 2.97; I4 3.98 -2.12 2.80; Ta(s) -0.01 -0.03 -1.22; Al(s) 1.36 -2.22 -0.05; Al(s) -1.42 2.15 -0.03; Al(s) -1.43 -2.22 0.05; Al(s) 1.40 2.18 0.05; Al(s) 4.07 -2.16 0.19"}}, "notes": ["No barrier was sought between the gas and its adsorbed state."], "run_times": ["a search for a fragment's poses with the learned potential PET-MAD (88 atoms): 331 s on 16 vCPUs (AMD EPYC).", "a search for a step's saddles with the learned potential PET-MAD (88 atoms): 712 s on 16 vCPUs (Intel Xeon).", "rev-vdW-DF2 search for a saddle and its ends in our DFT code, with the learned potential PET-MAD choosing the steps, 2 runs (88 atoms): 336 to 5,054 s each on 16 vCPUs (AMD EPYC, Intel Xeon).", "rev-vdW-DF2 relaxation of a slab in our DFT code (84 atoms): 35 s on 16 vCPUs (AMD EPYC).", "rev-vdW-DF2 single point on a slab in our DFT code, with a search for lower electronic states, 3 runs (84 to 88 atoms): 18 to 397 s each on 16 vCPUs (AMD EPYC).", "r²SCAN+rVV10 single point on a slab in our DFT code, with a search for lower electronic states, 2 runs (84 to 88 atoms): 126 to 198 s each on 16 vCPUs (AMD EPYC, Intel Xeon).", "optB88-vdW single point on a slab in our DFT code, with a search for lower electronic states, 2 runs (84 to 88 atoms): 29 to 64 s each on 16 vCPUs (AMD EPYC, Intel Xeon).", "RPBE single point on a slab in our DFT code, with a search for lower electronic states, 2 runs (84 to 88 atoms): 28 to 50 s each on 16 vCPUs (AMD EPYC).", "searches for saddles and their ends with a learned potential, and not DFT (88 atoms): 39 s on one shared H100.", "rev-vdW-DF2 force constants of an adsorbate by finite differences in our DFT code (88 atoms): 292 s on 16 vCPUs (AMD EPYC)."]}